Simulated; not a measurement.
{"formula": "SrAgMgF6", "space_group": "P4_2nm", "property": "phonon spectrum", "method": {"name": "harmonic phonons by finite displacements in r²SCAN", "program": "Our DFT code for the forces and phonopy 4.13 for the interpolation, with our own scripts for the force constants and sums", "known_error": "In our tests of r²SCAN, 11 of 136 crystals with a measured structure had an imaginary mode, and in 7 crystals whose lowest mode was at 20i to 73i cm⁻¹, VASP's lay within 9 cm⁻¹ of it."}, "notes": ["The force constants are from frozen waves at 8 distinct wavevectors, on a superlattice that is at least 10 Å across.", "Its magnetic state has less symmetry than its space group, as has any distortion that comes with it, which can split modes, and where it makes two kinds of one named point, the softer is listed.", "The LO–TO splitting is from Born charges and ε∞ found by perturbation theory in our DFT code with PBEsol+U, on the crystal as relaxed in PBEsol+U, with a U of 5 eV on Ag, so the longitudinal modes and the highest frequency are less sure than the rest.", "The optical frequencies at Γ are without the shift of the longitudinal modes.", "The zone's boundary is listed only where a wave doubles the cell.", "The dispersion's lines are in the reciprocal axes of the conventional cell, and run from Γ up to the wave that doubles the primitive cell. A point with * is interpolated, which is least sure for the lowest branches, and can make a real mode imaginary. At ζ = 0 the longitudinal modes have their shift for that direction. The moments make some equivalent directions unlike. Each line is only one of those, and its indices don't say which.", "A negative frequency is an imaginary one.", "The remaining notes are on the crystal's structure and ground state.", "r²SCAN can choose the wrong magnetic order, or give one to a crystal that really has none."], "caution": "Some of these results are doubtful; see the notes after them.", "structure": {"cell": {"a": 5.027, "c": 10.463}, "sites": [["Ag", "2a", 0, 0, 0], ["Sr", "2a", 0, 0, 0.3261], ["Mg", "2a", 0, 0, 0.6641], ["F", "4c", 0.1748, 0.1748, 0.8108], ["F", "4c", 0.204, 0.204, 0.5163], ["F", "4c", 0.2255, 0.2255, 0.154]], "relaxed_in": "r²SCAN", "starting_structure": "a calculated one from the Alexandria database"}, "values": {"has_imaginary_modes": true, "most_imaginary_frequency_cm-1": -105, "most_imaginary_at": "A", "highest_frequency_cm-1": 521, "optical_frequencies_at_gamma_cm-1": [-95, -95, -20, -20, -20, 63, 76, 76, 107, 120, 120, 123, 144, 149, 149, 155, 163, 163, 166, 169, 169, 212, 215, 225, 233, 242, 242, 265, 265, 279, 279, 281, 287, 287, 297, 307, 315, 344, 349, 349, 376, 384, 395, 395, 411, 433, 444, 444, 456, 493, 511], "highest_longitudinal_frequency_at_gamma_cm-1": 516, "frequencies_at_zone_boundary_cm-1": {"A": [-105, -104, -30, -30, 61, 61, 61, 63, 81, 81, 91, 105, 123, 123, 123, 134, 136, 136, 138, 138, 165, 167, 175, 175, 194, 194, 224, 239, 245, 245, 270, 276, 288, 289, 289, 293, 301, 301, 311, 311, 351, 351, 351, 374, 397, 397, 413, 418, 433, 437, 447, 447, 493, 501], "M": [-104, -104, -33, -33, 56, 56, 62, 62, 76, 76, 92, 92, 120, 120, 136, 136, 140, 140, 153, 153, 166, 166, 168, 168, 191, 191, 223, 223, 251, 251, 274, 274, 287, 287, 290, 290, 298, 298, 313, 313, 351, 351, 364, 364, 397, 397, 417, 417, 433, 433, 447, 447, 498, 498], "Z": [-99, -99, -18, -18, 32, 32, 37, 37, 78, 78, 85, 85, 112, 112, 140, 140, 141, 141, 158, 158, 161, 161, 168, 168, 221, 221, 240, 240, 240, 240, 267, 267, 278, 278, 288, 288, 298, 298, 316, 316, 349, 349, 366, 366, 395, 395, 424, 424, 444, 444, 454, 454, 510, 510], "X": [-58, -58, 49, 49, 68, 68, 80, 80, 89, 89, 101, 101, 114, 114, 136, 136, 140, 140, 145, 145, 158, 158, 178, 178, 211, 211, 227, 227, 242, 242, 266, 266, 273, 273, 280, 280, 291, 291, 316, 316, 340, 340, 362, 362, 396, 396, 413, 413, 436, 436, 488, 488, 512, 513], "R": [-47, -47, 46, 46, 69, 69, 76, 76, 94, 94, 104, 104, 121, 121, 135, 135, 140, 140, 147, 147, 158, 158, 167, 167, 210, 210, 228, 228, 241, 241, 266, 266, 274, 274, 281, 281, 293, 293, 317, 317, 339, 339, 366, 366, 392, 392, 412, 412, 435, 435, 492, 492, 510, 510]}, "dispersion_cm-1": {"(ζ, 0, 0)": {"ζ = 0": [-95, -90, -20, -20, 0, 0, 0, 23, 63, 76, 77, 107, 120, 123, 125, 144, 149, 149, 155, 163, 166, 169, 169, 188, 212, 215, 225, 233, 242, 243, 265, 270, 279, 279, 281, 287, 288, 297, 307, 315, 344, 349, 365, 376, 384, 395, 411, 417, 433, 444, 456, 493, 511, 516], "ζ = 1/4*": [-74, -72, -5, 36, 50, 53, 60, 68, 74, 79, 90, 100, 119, 120, 123, 130, 143, 147, 151, 161, 163, 164, 168, 190, 211, 212, 220, 229, 243, 249, 267, 271, 272, 277, 277, 288, 293, 298, 304, 311, 340, 342, 366, 370, 379, 406, 413, 420, 432, 438, 481, 490, 502, 518], "ζ = 1/2": [-58, -58, 49, 49, 68, 68, 80, 80, 89, 89, 101, 101, 114, 114, 136, 136, 140, 140, 145, 145, 158, 158, 178, 178, 211, 211, 227, 227, 242, 242, 266, 266, 273, 273, 280, 280, 291, 291, 316, 316, 340, 340, 362, 362, 396, 396, 413, 413, 436, 436, 488, 488, 512, 513]}, "(ζ, ζ, 0)": {"ζ = 0": [-95, -90, -20, -20, 0, 0, 0, 23, 63, 76, 77, 107, 120, 123, 125, 144, 149, 149, 155, 163, 166, 169, 169, 188, 212, 215, 225, 233, 242, 243, 265, 270, 279, 279, 281, 287, 288, 297, 307, 315, 344, 349, 365, 376, 384, 395, 411, 417, 433, 444, 456, 493, 511, 516], "ζ = 1/4*": [-95, -58, -38, 39, 46, 56, 59, 81, 85, 90, 96, 108, 113, 118, 128, 131, 135, 146, 153, 154, 155, 163, 180, 185, 194, 205, 219, 230, 244, 247, 265, 273, 275, 281, 284, 290, 290, 301, 305, 316, 341, 352, 355, 376, 381, 397, 416, 423, 432, 448, 451, 487, 500, 517], "ζ = 1/2": [-104, -104, -33, -33, 56, 56, 62, 62, 76, 76, 92, 92, 120, 120, 136, 136, 140, 140, 153, 153, 166, 166, 168, 168, 191, 191, 223, 223, 251, 251, 274, 274, 287, 287, 290, 290, 298, 298, 313, 313, 351, 351, 364, 364, 397, 397, 417, 417, 433, 433, 447, 447, 498, 498]}, "(0, 0, ζ)": {"ζ = 0": [-95, -95, -20, -20, -19, 0, 0, 0, 63, 76, 76, 107, 120, 120, 123, 144, 149, 149, 155, 163, 163, 167, 169, 169, 212, 215, 225, 242, 242, 259, 265, 265, 279, 279, 287, 287, 291, 297, 315, 318, 349, 349, 354, 384, 395, 395, 411, 432, 444, 444, 448, 456, 507, 511], "ζ = 1/4*": [-97, -97, -18, -18, 8, 23, 23, 44, 55, 77, 77, 109, 116, 116, 129, 133, 151, 153, 153, 159, 163, 163, 168, 168, 217, 223, 224, 241, 241, 253, 266, 266, 279, 279, 288, 288, 294, 298, 315, 318, 349, 349, 357, 378, 395, 395, 416, 430, 444, 444, 450, 456, 508, 511], "ζ = 1/2": [-99, -99, -18, -18, 32, 32, 37, 37, 78, 78, 85, 85, 112, 112, 140, 140, 141, 141, 158, 158, 161, 161, 168, 168, 221, 221, 240, 240, 240, 240, 267, 267, 278, 278, 288, 288, 298, 298, 316, 316, 349, 349, 366, 366, 395, 395, 424, 424, 444, 444, 454, 454, 510, 510]}}, "density_of_states": {"bin_width_cm-1": 40, "percent_of_modes": [2, 9, 9, 13, 7, 6, 10, 12, 4, 6, 7, 2, 6, 0], "percent_imaginary": 4.8}, "mean_frequency_cm-1": null, "zero_point_energy_meV_per_atom": null, "vibrational_entropy_J_per_K_mol_atoms": null, "isochoric_heat_capacity_J_per_K_mol_atoms": null}, "ground_state": {"method": "r²SCAN", "program": "our DFT code", "energy_above_hull_meV_per_atom": 119, "magnetic_order": "antiferromagnetic"}, "notes_on_the_results": {"notes": ["There are imaginary modes at 8 of the 8 wavevectors that were calculated. The lowest calculated mode is 105i cm⁻¹ at A. It has 90% of its kinetic energy on F. F moves furthest. So the crystal would distort at 0 K, unless zero-point motion prevents it. Heat can make such a structure stable, which harmonic phonons can't show.", "The sums over the modes don't count as values, since they need every mode to be real. With every imaginary mode, which is 4.8% of all, taken as a real one of the same size, the sums over the zone give a mean frequency of 235 cm⁻¹, a zero-point energy of 43.7 meV per atom, and at 298 K an entropy of 28.9 and a heat capacity of 21.9 J/(K·mol of atoms). The lowest gap in the spectrum runs from 318 to 338 cm⁻¹.", "The forces are those of its calculated antiferromagnetic order at 0 K.", "The remaining notes are on the crystal's structure and ground state.", "Without a U, the gap in r²SCAN of a compound with moments on an open d shell can be several times too narrow."]}, "run_times": {"this_property": ["Our DFT code, r²SCAN single point, 244 runs (spin-polarised): from 49 s (36 atoms, 96 k-points) to 5.2 min (72 atoms, 48 k-points) on 16 vCPUs, summing to 9.9 h.", "Our DFT code, PBEsol+U single point, 3 runs (36 atoms, spin-polarised): from 16 s (24 k-points) to 73 s (72 k-points) on 16 vCPUs (Intel Xeon), summing to 2.1 min.", "Our DFT code, PBEsol+U search for the lowest filling of the orbitals (36 atoms, 4 k-points, spin-polarised, light settings): 2.1 min on 4 vCPUs (Intel Xeon).", "Our DFT code, PBEsol+U relaxation (36 atoms, 24 k-points, spin-polarised, 5 steps): 48 s on 16 vCPUs (Intel Xeon).", "Our DFT code, PBEsol+U single point with band energies, 2 runs (36 atoms, 72 k-points, spin-polarised): 2.1 min (bands at 75 k-points) and 2.4 min (bands at 57 k-points) on 16 vCPUs (Intel Xeon).", "Our DFT code, PBEsol+U DFPT permittivity and Born charges with their ground state (36 atoms, 54 k-points, further k-points of its own for the field's response, spin-polarised): 2.8 min on 16 vCPUs (Intel Xeon).", "phonopy, phonon spectrum and thermal properties from given force constants (18 atoms): 6 s on 4 vCPUs (AMD EPYC).", "phonopy, phonon density of states from given force constants (18 atoms): 3 s on 4 vCPUs (AMD EPYC).", "phonopy, phonon dispersion from given force constants (18 atoms): 2 s on 4 vCPUs (AMD EPYC).", "Together these used 161 vCPU-hours."]}}